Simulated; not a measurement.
{"series": "The ions of TiCl₃₋ₙ(OMe)ₙ, in the gas", "what_changes": "the number of Cl ligands that OMe replaces, n", "about": "These values are gathered from the members' own records, and the series may have further members that aren't given here. A pair of members is compared in the methods that have both. The methods disagree on it if two put it in opposite orders, each by more than any stated margin, and it's otherwise too close to tell if one is within that margin. Signs are counted likewise. A percentage is null where the mean size is within the margin. Agreement between methods doesn't show that they're right.", "quantities": [{"quantity": "the vertical ionisation energy, in eV", "methods_and_checks": ["Single points in PySCF, in a triple-zeta basis with diffuse functions (quadruple zeta for CCSD(T)), on ωB97X-D3(BJ) structures, with a shared spin–orbit shift and, unless the value is vertical, zero-point energy. A member may never have been made. The check that follows covers only the members that are marked as within it. On 24 measured vertical ionisation energies of transition metals' compounds (d⁰ and d¹⁰ halides and oxides, metallocenes and two carbonyls), ωB97M-V is off by a mean of 0.22 eV (2.3%), which passes the limit of 5% that was set beforehand, as do its trends."], "members": [{"member": "TiCl3", "note": "It's within the check. CCSD(T) is unsure, since its triples move it by 0.82 eV for this value.", "ωB97M-V": 9.45, "PBE0-D3(BJ)": 9.24, "r²SCAN-D4": 8.87, "B2GP-PLYP-D3(BJ)": 8.96, "CCSD(T)": 9.1}, {"member": "TiCl(OMe)2", "note": "CCSD(T) is unsure, since its triples move it by 0.69 eV for this value.", "ωB97M-V": 7.82, "PBE0-D3(BJ)": 7.63, "r²SCAN-D4": 7.31, "B2GP-PLYP-D3(BJ)": 7.38, "CCSD(T)": 7.53}, {"member": "Ti(OMe)3", "note": "CCSD(T) is unsure, since its triples move it by 0.63 eV for this value.", "ωB97M-V": 7.06, "PBE0-D3(BJ)": 6.89, "r²SCAN-D4": 6.6, "B2GP-PLYP-D3(BJ)": 6.64, "CCSD(T)": 6.8}], "agreement": {"margin": 0.05, "all methods": {"on_each_member's_sign": {"agree": 3, "disagree": 0}, "on_each_pair's_order": {"agree": 3, "disagree": 0}}, "PBE0-D3(BJ) against ωB97M-V": {"on_each_member's_sign": {"agree": 3, "disagree": 0}, "on_each_pair's_order": {"agree": 3, "disagree": 0}, "mean_difference": -0.19, "mean_absolute_difference_as_percent_of_the_mean_size": 2.3, "mean_absolute_difference_in_changes_between_members_as_percent_of_their_mean_size": 1.7}, "r²SCAN-D4 against ωB97M-V": {"on_each_member's_sign": {"agree": 3, "disagree": 0}, "on_each_pair's_order": {"agree": 3, "disagree": 0}, "mean_difference": -0.517, "mean_absolute_difference_as_percent_of_the_mean_size": 6.4, "mean_absolute_difference_in_changes_between_members_as_percent_of_their_mean_size": 5.0}, "B2GP-PLYP-D3(BJ) against ωB97M-V": {"on_each_member's_sign": {"agree": 3, "disagree": 0}, "on_each_pair's_order": {"agree": 3, "disagree": 0}, "mean_difference": -0.45, "mean_absolute_difference_as_percent_of_the_mean_size": 5.5, "mean_absolute_difference_in_changes_between_members_as_percent_of_their_mean_size": 2.9}, "CCSD(T) against ωB97M-V": {"on_each_member's_sign": {"agree": 3, "disagree": 0}, "on_each_pair's_order": {"agree": 3, "disagree": 0}, "mean_difference": -0.3, "mean_absolute_difference_as_percent_of_the_mean_size": 3.7, "mean_absolute_difference_in_changes_between_members_as_percent_of_their_mean_size": 3.8}}}, {"quantity": "the adiabatic ionisation energy, in eV", "methods_and_checks": ["Single points in PySCF, in a triple-zeta basis with diffuse functions (quadruple zeta for CCSD(T)), on ωB97X-D3(BJ) structures, with a shared spin–orbit shift and, unless the value is vertical, zero-point energy. A member may never have been made. Each ion has the lowest form that any start reached. Other isomers weren't searched for, and may lie lower. The check that follows covers only the members that are marked as within it. On 23 measured adiabatic ionisation energies of transition metals' compounds (small oxides, carbonyls, Cp compounds and three monofluorides), ωB97M-V is off by a mean of 0.22 eV (2.9%), which passes the limit of 5% that was set beforehand, as do its trends."], "members": [{"member": "TiCl3", "note": "CCSD(T) is unsure, since its triples move it by 0.73 eV for this value.", "ωB97M-V": 9.18, "PBE0-D3(BJ)": 8.98, "r²SCAN-D4": 8.67, "B2GP-PLYP-D3(BJ)": 8.76, "CCSD(T)": 8.86}, {"member": "TiCl(OMe)2", "ωB97M-V": 7.52, "PBE0-D3(BJ)": 7.36, "r²SCAN-D4": 7.09, "B2GP-PLYP-D3(BJ)": 7.16, "CCSD(T)": 7.27}, {"member": "Ti(OMe)3", "ωB97M-V": 6.77, "PBE0-D3(BJ)": 6.63, "r²SCAN-D4": 6.4, "B2GP-PLYP-D3(BJ)": 6.43, "CCSD(T)": 6.56}], "agreement": {"margin": 0.05, "all methods": {"on_each_member's_sign": {"agree": 3, "disagree": 0}, "on_each_pair's_order": {"agree": 3, "disagree": 0}}, "PBE0-D3(BJ) against ωB97M-V": {"on_each_member's_sign": {"agree": 3, "disagree": 0}, "on_each_pair's_order": {"agree": 3, "disagree": 0}, "mean_difference": -0.167, "mean_absolute_difference_as_percent_of_the_mean_size": 2.1, "mean_absolute_difference_in_changes_between_members_as_percent_of_their_mean_size": 2.5}, "r²SCAN-D4 against ωB97M-V": {"on_each_member's_sign": {"agree": 3, "disagree": 0}, "on_each_pair's_order": {"agree": 3, "disagree": 0}, "mean_difference": -0.437, "mean_absolute_difference_as_percent_of_the_mean_size": 5.6, "mean_absolute_difference_in_changes_between_members_as_percent_of_their_mean_size": 5.8}, "B2GP-PLYP-D3(BJ) against ωB97M-V": {"on_each_member's_sign": {"agree": 3, "disagree": 0}, "on_each_pair's_order": {"agree": 3, "disagree": 0}, "mean_difference": -0.373, "mean_absolute_difference_as_percent_of_the_mean_size": 4.8, "mean_absolute_difference_in_changes_between_members_as_percent_of_their_mean_size": 3.3}, "CCSD(T) against ωB97M-V": {"on_each_member's_sign": {"agree": 3, "disagree": 0}, "on_each_pair's_order": {"agree": 3, "disagree": 0}, "mean_difference": -0.26, "mean_absolute_difference_as_percent_of_the_mean_size": 3.3, "mean_absolute_difference_in_changes_between_members_as_percent_of_their_mean_size": 4.6}}}, {"quantity": "the adiabatic electron affinity, in eV", "methods_and_checks": ["Single points in PySCF, in a triple-zeta basis with diffuse functions (quadruple zeta for CCSD(T)), on ωB97X-D3(BJ) structures, with a shared spin–orbit shift and, unless the value is vertical, zero-point energy. A member may never have been made. Each ion has the lowest form that any start reached. Other isomers weren't searched for, and may lie lower. The check that follows covers only the members that are marked as within it. On 36 measured adiabatic electron affinities of transition metals' compounds (mostly oxides and carbonyls, with only two halides), ωB97M-V is off by a mean of 0.20 eV (9.8%), which passes the limit of 12% that was set beforehand, as do its trends."], "members": [{"member": "TiCl3", "ωB97M-V": 2.18, "PBE0-D3(BJ)": 2.04, "r²SCAN-D4": 1.84, "B2GP-PLYP-D3(BJ)": 2.0, "CCSD(T)": 1.96}, {"member": "TiCl(OMe)2", "note": "The methods disagree on the spin of TiCl(OMe)2⁻: in CCSD(T) the singlet, at the neutral's structure, is 0.08 eV below the relaxed triplet that is given, in electronic energy. The singlet of TiCl(OMe)2⁻ lies too close to its triplet to be sure of its spin.", "ωB97M-V": 0.62, "PBE0-D3(BJ)": 0.58, "r²SCAN-D4": 0.45, "B2GP-PLYP-D3(BJ)": 0.46}, {"member": "Ti(OMe)3", "note": "Ti(OMe)3⁻ holds its electron so weakly that more diffuse functions might bind it markedly more.", "ωB97M-V": 0.06, "PBE0-D3(BJ)": -0.09, "r²SCAN-D4": -0.05, "B2GP-PLYP-D3(BJ)": -0.03, "CCSD(T)": 0.12}]}, {"quantity": "the peak of the total cross section for ionisation by electrons, in Å²", "methods_and_checks": ["The binary-encounter-Bethe (BEB) model, on PySCF's Hartree–Fock orbitals with its threshold moved to DFT's ionisation energy, or on G₀W₀'s levels from ωB97X-D3(BJ). Both have core potentials beyond Ne. On 1 measured peak cross section of a transition metal's compound, BEB on Hartree–Fock's levels is off by 0.30 Å² (2.0%), but that is too few to judge."], "members": [{"member": "TiCl3", "BEB on Hartree–Fock's levels": 12.0, "BEB on G₀W₀'s levels": 13.5}, {"member": "TiCl(OMe)2", "BEB on Hartree–Fock's levels": 14.8, "BEB on G₀W₀'s levels": 16.9}, {"member": "Ti(OMe)3", "BEB on Hartree–Fock's levels": 16.3, "BEB on G₀W₀'s levels": 19.0}], "agreement": {"BEB on G₀W₀'s levels against BEB on Hartree–Fock's levels": {"on_each_member's_sign": {"agree": 3, "disagree": 0}, "on_each_pair's_order": {"agree": 3, "disagree": 0}, "mean_difference": 2.1, "mean_absolute_difference_as_percent_of_the_mean_size": 14.6, "mean_absolute_difference_in_changes_between_members_as_percent_of_their_mean_size": 27.9}}}, {"quantity": "the mean static electronic polarisability, in Å³", "methods_and_checks": ["ωB97M-V without its VV10 term, in PySCF, with all electrons in x2c-TZVPPall and diffuse functions. The polarisability is the electronic part alone, from the dipole in small static fields. The check that follows covers only the members that are marked as within it. On 16 measured polarisabilities (of hydrides, halides, three metallocenes and OsO4), ωB97M-V is off by a mean of 0.31 Å³ (3.6%), which passes the limit of 6% that was set beforehand, as do its trends."], "members": [{"member": "TiCl3", "ωB97M-V": 11.4}, {"member": "TiCl(OMe)2", "ωB97M-V": 13.0}, {"member": "Ti(OMe)3", "ωB97M-V": 13.9}]}]}